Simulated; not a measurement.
{"formula": "CdGa4P4S", "space_group": "R3m", "property": "doping limits", "method": {"name": "r²SCAN supercells of the charged native defects, at one k-point, corrected for their size, and set against HSE06's band edges", "program": "VASP 6.6.1, with our DFT code for the band edges and the permittivity, and pydefect 0.10.1 for the correction", "known_error": "Where two crystals' limits differed by 0.75 eV or more, the one with the lower value had reached the higher measured carrier density in 26 of 26 p-type pairs, mostly against three oxides, and 36 of 47 n-type ones, and in wide gaps the limits can be too hopeful by 0.7 eV or more."}, "notes": ["A limit is the Fermi level at which the first of these native defects costs nothing, and says nothing of whether a dopant dissolves or is shallow.", "The remaining notes are on the crystal's structure and ground state.", "The gap in r²SCAN is typically 20 to 30% too narrow, by our tests."], "values": {"host_band_gap_eV": 2.36, "p_type_limit_above_valence_band_eV": 0.15, "n_type_limit_below_conduction_band_eV": 0.44, "growth_for_these_limits": "the best for each doping"}, "structure": {"cell": {"a": 3.885, "c": 48.454}, "sites": [["Cd", "3a", 0, 0, 0], ["Ga", "3a", 0, 0, 0.1969], ["Ga", "3a", 0, 0, 0.4007], ["Ga", "3a", 0, 0, 0.5947], ["Ga", "3a", 0, 0, 0.7988], ["P", "3a", 0, 0, 0.0516], ["P", "3a", 0, 0, 0.2459], ["P", "3a", 0, 0, 0.4497], ["P", "3a", 0, 0, 0.8478], ["S", "3a", 0, 0, 0.6421]], "relaxed_in": "r²SCAN", "starting_structure": "a calculated one, made by putting other elements into a structure from the Materials Project or the Crystallography Open Database and relaxing it with the learned potential PET-OMat"}, "ground_state": {"method": "r²SCAN", "program": "our DFT code", "energy_above_hull_meV_per_atom": 21, "magnetic_order": "none"}, "notes_on_the_results": {"notes": ["The limits are from vacancies of Cd, Ga, P and S; interstitial Cd, Ga, P and S; the antisites S on P, S on Cd, S on Ga, P on Cd, P on Ga, Cd on S, Cd on P, Ga on S, Ga on Cd, P on S, Cd on Ga and Ga on P. Of the sites of Ga and P, only three each were calculated. Net charges are in brackets, with any spin. With its electrons paired, each is taken at its usual charges, or, if it has none, at growing charges of both signs, up to one that is too great for it, and beyond 4 only as far as its ions' full charges lead. Unpaired electrons are tried where one of those states has a level for them. A listed state needn't be the defect's stable one anywhere in the gap, and at a high charge may include carriers that the host traps beside it. The supercell has 70 atoms, and its images lie 10.3 Å apart. There, at one mean-value k-point, away from Γ, VASP relaxed 160 defect structures with PBEsol, and then, with r²SCAN, each defect's best at each charge that it held. A relaxation stops, often at its first step in the second functional, once it is predicted to gain under 4 meV more in the first or 8 meV in the second, and that gain is counted. One that runs out of steps may have up to 50 meV left. The size correction (after Kumagai and Oba) uses a static permittivity of 11.1 to 11.2 by axis.", "Aligned by the mean electrostatic potential, HSE06's valence-band top lies 0.25 eV below r²SCAN's, and its conduction-band bottom 0.20 eV above r²SCAN's, whose gap is 1.91 eV with the supercell's settings. The chemical potentials are bounded by the crystal's competing phases, calculated in our DFT code with r²SCAN at 0 K. Any lower form of its own formula is ignored. These energies put the crystal 21 meV per atom above its competing phases of other formulas, which is within the functional's error, so it is taken as level with them, which narrows the chemical potentials' range or fixes them.", "p-type limit: 0.15 eV, counted from the valence-band top into the gap. With the Fermi level there, Ga on Cd (+) costs nothing. By HSE06's edges that is too near the edge to tell whether p-type doping is hindered. This is with chemical potentials, counted from the elements at 0 K, of −0.07 eV for Cd, −0.78 eV for Ga, −0.27 eV for P and −1.55 eV for S, in equilibrium with solid CdS from the Materials Project, solid GaP from the Materials Project, solid CdP₂ from the Materials Project and solid Cd₃P₂ from the Materials Project.", "In that growth, with the Fermi level at the valence-band top, the formation energies, in the order in which the donors would pin it, are −0.15 eV for Ga on Cd (+), −0.10 eV for S on P (+), −0.03 eV for P on Ga (2+), 0.58 eV for the S vacancy (2+), 0.69 eV for Cd on S (2+), 0.88 eV for interstitial Cd (2+), 1.46 eV for Cd on P (3+), 1.56 eV for the P vacancy (3+), 1.99 eV for Ga on S (3+), 2.32 eV for P on Cd (3+), 2.36 eV for interstitial Ga (3+), 1.79 eV for Cd on P (2+, spin 1/2), 2.79 eV for interstitial P (3+), 1.94 eV for interstitial Ga (2+, spin 1/2), 2.03 eV for the P vacancy (2+, spin 1/2), 2.08 eV for Ga on S (2+, spin 1/2), 1.08 eV for P on Ga (+, spin 1/2), 2.30 eV for P on Cd (2+, spin 1/2), 3.89 eV for S on Ga (3+), 2.67 eV for interstitial P (2+, spin 1/2), 1.37 eV for Cd on S (+, spin 1/2), 3.52 eV for S on Ga (2+, spin 1/2), 1.96 eV for the P vacancy (+), 2.12 eV for interstitial Cd (+, spin 1/2), 2.28 eV for Ga on S (+), 2.32 eV for interstitial Ga (+), 2.44 eV for Cd on P (+), 2.47 eV for interstitial P (+), 2.81 eV for P on Cd (+) and 3.76 eV for S on Ga (+). Where a defect costs more at a greater charge, by these energies it never takes that charge with the Fermi level in the gap. Ga on Cd (+) has 3 S at 2.32 Å and 1 P at 2.40 Å, where Cd had 1 P at 2.50 Å and 3 S at 2.54 Å.", "n-type limit: 0.44 eV, counted from the conduction-band bottom into the gap. With the Fermi level there, Cd on Ga (−), the Cd vacancy (2−) and Ga on P (2−) cost nothing. This is with chemical potentials, counted from the elements at 0 K, of −0.10 eV for Cd, −0.04 eV for Ga, −1.01 eV for P and −1.52 eV for S, in equilibrium with solid CdS from the Materials Project and solid GaP from the Materials Project.", "In that growth, with the Fermi level at the conduction-band bottom, the formation energies, in the order in which the acceptors would pin it, are −0.44 eV for Cd on Ga (−), −0.88 eV for the Cd vacancy (2−), −0.88 eV for Ga on P (2−), −0.47 eV for the S vacancy (2−), −0.21 eV for P on S (−), −0.17 eV for the Ga vacancy (3−), −0.05 eV for the P vacancy (3−), −0.02 eV for the S vacancy (−, spin 1/2), 0.28 eV for Ga on P (−, spin 1/2), 1.34 eV for Cd on P (3−), 0.91 eV for the Ga vacancy (2−, spin 1/2), 0.95 eV for the P vacancy (2−, spin 1/2), 2.00 eV for Ga on S (3−), 1.37 eV for Ga on S (2−, spin 1/2), 1.45 eV for Cd on P (2−, spin 1/2), 2.23 eV for Cd on S (2−), 1.19 eV for Ga on S (−), 1.29 eV for the Cd vacancy (−, spin 1/2), 1.35 eV for the P vacancy (−), 4.92 eV for interstitial P (3−), 3.41 eV for interstitial S (2−), 1.98 eV for Cd on P (−), 2.00 eV for Cd on S (−, spin 1/2) and 3.01 eV for interstitial P (−). Where a defect costs more at a greater charge, by these energies it never takes that charge with the Fermi level in the gap. Cd on Ga (−) has 3 P at 2.51 Å and 1 S at 2.51 Å, where Ga had 1 S at 2.30 Å and 3 P at 2.36 Å.", "The S vacancy (+), S on Cd (4+), S on Cd (2+), S on Cd (3+), S on Cd (+), Cd on S (4+), Cd on S (3+), Cd on P (5+), Cd on P (4+), Ga on S (5+) and Ga on S (4+) are left out, since each doesn't hold that charge here, and takes electrons from the valence band or from distant atoms. Interstitial S (−), interstitial P (2−), Cd on S (4−), Cd on S (3−) and Ga on Cd (−) are left out, since each doesn't hold that charge here, and gives electrons to the conduction band or to distant atoms. Whether a defect holds a charge was tested only in PBEsol or r²SCAN, so a state that is left out might be held with the Fermi level between r²SCAN's band edge and HSE06's. The p-type limit lies beyond r²SCAN's own band edge, so such a state could pin the Fermi level sooner. A hole or an electron in a wide orbital that is made of a band's own states is taken to move with that band's edge from r²SCAN to HSE06. The formation energies above include that change, which is 0.51 eV for interstitial Ga (3+), 0.25 eV for the Cd vacancy (−, spin 1/2), 0.39 eV for Cd on S (2−), 0.39 eV for Ga on S (3−) and 0.20 eV for Ga on S (2−, spin 1/2)."]}, "run_times": {"this_property": ["Our DFT code, r²SCAN single point (10 atoms, 49 k-points): 6 s on 4 vCPUs (Intel Xeon Platinum 8375C).", "Our DFT code, HSE06 single point with band energies (10 atoms, 49 k-points, bands at 1 k-point): 39 s on 16 vCPUs (AMD EPYC).", "Our DFT code, r²SCAN single point with band energies (10 atoms, 121 k-points, bands at 4 k-points): 23 s on 4 vCPUs (Intel Xeon Platinum 8259CL).", "Our DFT code, r²SCAN DFPT Γ-point phonons, permittivity and Born charges with their ground state (10 atoms, 100 k-points, 675-point k-mesh for the density and further k-points of its own for the field's response): 76 s on 16 vCPUs (Intel Xeon).", "pydefect, finite-size charge corrections, 215 runs: 2 to 3 s each on 4 vCPUs (AMD EPYC), summing to 9.4 min.", "Its runs, timed or not, include those on the perfect crystal, and any on an element, but not those behind its hull of competing phases."]}}